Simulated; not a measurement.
{"formula": "Rb2MoF7", "space_group": "Pmn2_1", "property": "relaxed structure and formation energy", "method": {"name": "r²SCAN+U (U = 2.7 eV on Mo)", "program": "dft", "known_error": "On oxides and halides with a U in our tests, it missed measured formation enthalpies by 0.03 eV per atom and volumes by 1% on average. Its competing phases and elements may have used any of our builds. Put on one zero, their energies agreed within 0.13 meV per atom in nine of ten, but about one magnetic run in fifty ended in another state."}, "notes": ["A learned potential took the relaxation's first steps, and DFT finished it. No distortion of lower symmetry was looked for, except any that an order of spins or orbitals brings, so the crystal may be unstable against one.", "The hull is built from a list of measured and predicted phases of these elements, in the same method. Most of those were relaxed by a learned potential and then loosely by DFT, which in a few left the potential's cell as it was.", "The energies of the metals with a U, and of O₂, F₂ and Cl₂, each have a shift that is fitted to measured formation enthalpies.", "In our tests on fluorides of Cr and Co, the method favoured the metal's higher valence by about 0.2 eV per metal atom, which bears on the energy above the hull.", "A label such as Rb1 counts that element's sites, in the structure's order.", "The formation energy is relative to bcc Rb, Mo's fitted energy and F₂'s fitted energy.", "Our list of phases has no other structure of this formula, so none was compared.", "The gap in r²SCAN+U may be too narrow, but a U on Mo or W can also open a gap in a crystal that is really a metal.", "r²SCAN+U can choose the wrong magnetic order, or give one to a crystal that really has none.", "A U can give moments to a compound with one d electron that really has none, as it does the metal SrVO₃, and VO₂, whose ions really pair.", "With a U, an order of the d orbitals can distort a crystal far more than it really does."], "caution": "Some of these results are doubtful; see the notes after them.", "structure": {"cell": {"a": 5.988, "b": 10.333, "c": 5.872}, "sites": [["Rb", "2a", 0, 0.0067, 0], ["Rb", "2a", 0, 0.3565, 0.496], ["Mo", "2a", 0, 0.7594, 0.494], ["F", "2a", 0, 0.9502, 0.5013], ["F", "4b", 0.1931, 0.6093, 0.4904], ["F", "4b", 0.2088, 0.8006, 0.7386], ["F", "4b", 0.218, 0.8019, 0.2597]], "relaxed_in": "r²SCAN+U (U = 2.7 eV on Mo)", "before_relaxation": {"source": "a guess, made by putting other elements into another crystal's structure, and relaxing or resizing it with learned potentials", "space_group": "Pmmn", "origin_choice": 2, "cell": {"a": 5.849, "b": 5.941, "c": 10.395}, "sites": [["Rb", "2a", 0.25, 0.25, 0.1386], ["Rb", "2b", 0.25, 0.75, 0.5046], ["Mo", "2a", 0.25, 0.25, 0.7399], ["F", "2a", 0.25, 0.25, 0.5495], ["F", "4e", 0.25, 0.0526, 0.888], ["F", "8g", 0.0106, 0.0337, 0.6994]]}}, "values": {"formation_energy_eV_per_atom": -2.928, "energy_above_hull_meV_per_atom": 0, "band_gap_eV": 1.72, "gap_is_direct": false, "least_direct_gap_eV": 1.76, "density_g_per_cm3": 3.66, "volume_Å3_per_atom": 18.17, "magnetic_order": "ferromagnetic", "kind_of_order_is_decided_in_this_method": false, "net_moment_μB_per_formula_unit": 1.0, "dimensions_of_bonding": 3, "is_polar": false, "nearest_neighbours_Å": {"Mo–F": 1.93, "Rb–F": 2.82}, "neighbours": {"Rb1": "12 F at 2.91 to 3.03 Å [distorted RbF₁₂ cuboctahedron]", "Rb2": "10 F (6 at 2.82 to 2.86 and 4 at 3.45 to 3.51 Å) [1 more F at 4.20 Å]", "Mo": "7 F (2 at 1.93, 4 at 1.95 and 1 at 1.97 Å)", "F1": "1 Mo at 1.97 Å and 4 Rb (1 at 2.99, 1 at 3.00 and 2 at 3.03 Å)", "F2": "1 Mo at 1.93 Å and 3 Rb (1 at 2.86, 1 at 3.45 and 1 at 3.51 Å)", "F3 and F4": "1 Mo at 1.95 Å and 3 Rb at 2.82 to 2.99 Å"}, "shortest_distances_of_other_pairs_Å": {"Rb–Mo": 3.85}, "lowest_mixture_of_other_formulas": [{"formula": "Rb3MoF8", "space_group": "Cmc2_1", "share_of_atoms": 0.6, "formation_energy_eV_per_atom": -2.935, "structure_is_by_analogy": true}, {"formula": "RbMoF6", "space_group": "P-1", "share_of_atoms": 0.4, "formation_energy_eV_per_atom": -2.863, "structure_is_by_analogy": true}], "energy_above_that_mixture_meV_per_atom": -22}, "notes_on_the_results": {"notes": ["The lowest orders that were compared lie within 1 meV per magnetic atom of each other, so in this method the crystal would order only below about 10 K, if at all, unless other pairs of spins couple more strongly.", "The crystal's structure is within 0.1 Å of space group Pmmn.", "The crystal's relaxation began in space group Pmmn with 20 atoms in the primitive cell, and didn't keep that symmetry.", "The magnetic order is undecided, since the lowest states are too close to rank with confidence.", "Occupations of the d shells' natural orbitals, out of 1 for each spin, with U = 2.7 eV on Mo: Mo, majority 0.97, 0.33, 0.32, 0.30, 0.27 and minority 0.31 × 2, 0.29, 0.24, 0.19.", "The electrons with a U may settle in several states, and this is the lowest that a search found in this cell. The orbitals with a U have less symmetry than the starting structure, and the atoms were free to follow.", "The band gap is indirect, from the zone-boundary point k = (0.5, 0, 0.5) to the zone-boundary point k = (0, 0.5, 0.5). Both edges of the gap belong to the majority spin. The least direct gap within one spin lies at the zone-boundary point k = (0.5, 0, 0.5). Here k is in the reciprocal axes of the conventional cell."]}, "run_times": {"relaxation_and_ground_state": ["The learned potential PET-MAD, first guess at the structure, which DFT may not use (20 atoms): 14 s on 4 vCPUs (AMD EPYC).", "r²SCAN+U single point, 11 runs (20 atoms): from 22 s (36 k-points, light settings) to 53 s (36 k-points, spin-polarised) on 4 vCPUs (Intel Xeon), summing to 6.7 min.", "r²SCAN+U single point, 6 runs (spin-polarised, light settings): from 15 s (20 atoms, 36 k-points) to 44 s (40 atoms, 16 k-points) on 16 vCPUs (Intel Xeon), summing to 2.6 min.", "r²SCAN+U search for the lowest filling of the orbitals, 3 runs (20 atoms, 8 k-points, spin-polarised, light settings): 23 s to 3.9 min each on 4 vCPUs (Intel Xeon), summing to 7.4 min.", "r²SCAN+U relaxation, 5 runs (20 atoms, spin-polarised): from 27 s (36 k-points, 2 steps) to 62 s (36 k-points, 8 steps) on 16 vCPUs (Intel Xeon), summing to 3.9 min.", "r²SCAN+U single point with band energies, 2 runs (20 atoms, 120 k-points, spin-polarised): 38 s (bands at 23 k-points) and 75 s (bands at 67 k-points) on 16 vCPUs (Intel Xeon).", "Together these used 3.2 vCPU-hours."]}}